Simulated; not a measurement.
{"formula": "C13H18ClNO2S", "space_group": "P-1", "property": "orbital make-up of the electronic states", "method": {"name": "r²SCAN+rVV10, with Löwdin's projections of the states", "program": "our DFT code", "known_error": "In our tests on 61 crystals, our DFT code and VASP agreed within 0.05 eV on a centre and 1 point on a share nine times in ten, but another choice of orbitals often changes a share by 10 to 60% of itself, and typically moves a centre by 0.1 eV, or by 0.3 for an early metal's d and 0.7 for a metal's p."}, "notes": ["Our DFT code projects the states on free atoms' orbitals, made orthogonal by Löwdin's method, and our own script averages over energy, so counts and shares are approximate.", "A shell's centre is the mean energy of the middle 80% of its filled states, over all its element's atoms, and its marks are the means around their 10% and 90% points. Its count includes its share of the bonds, so a formally empty shell has one too.", "What a shell has below the lowest energy that is counted, as in the 2s bands of N, O and F, is left out, so its count can be short.", "Energies are from the valence-band top, and states are counted down to −12 eV. A shell may have gaps between its marks, so its centre is a mean and needn't be a level. Weight in a distant band can pull a mark far out, and the centre too.", "The shares of the highest filled and the lowest empty state are means over any states that are degenerate with them. Those within 0.3 eV can differ, since a flatter band nearby can outweigh that state.", "The rest of the states lies in shells that aren't named, such as most elements' outer s, or in no orbital, as between the atoms.", "The remaining notes are on the crystal's structure and ground state.", "In a crystal of molecules, the gap in r²SCAN+rVV10 was typically 35 to 45% narrower than by G₀W₀ in our tests."], "values": {"filled_shells": {"C 2p": {"electrons_per_atom": 2.9, "centre_eV": -4.19, "lower_mark_eV": -8.5, "upper_mark_eV": -1.0}, "H 1s": {"electrons_per_atom": 0.7, "centre_eV": -4.73, "lower_mark_eV": -9.3, "upper_mark_eV": -1.8}, "O 2p": {"electrons_per_atom": 4.8, "centre_eV": -3.17, "lower_mark_eV": -6.7, "upper_mark_eV": -1.6}, "N 2p": {"electrons_per_atom": 3.9, "centre_eV": -4.5, "lower_mark_eV": -9.7, "upper_mark_eV": -0.2}, "S 3p": {"electrons_per_atom": 1.5, "centre_eV": -6.93, "lower_mark_eV": -9.6, "upper_mark_eV": -3.8}, "Cl 3p": {"electrons_per_atom": 5.2, "centre_eV": -2.01, "lower_mark_eV": -5.4, "upper_mark_eV": -1.0}}, "shares_within_0.3_eV_of_the_valence_band_top_percent": {"C 2p": 58, "N 2p": 28, "H 1s": 5, "O 2p": 4, "Cl 3p": 1, "the rest": 2}, "shares_within_0.3_eV_of_the_conduction_band_bottom_percent": {"C 2p": 78, "H 1s": 4, "S 3p": 4, "N 2p": 3, "O 2p": 3, "the rest": 7}, "shares_of_the_highest_filled_state_percent": {"C 2p": 53, "N 2p": 32, "H 1s": 6, "O 2p": 4, "Cl 3p": 2, "the rest": 2}, "shares_of_the_lowest_empty_state_percent": {"C 2p": 78, "H 1s": 4, "S 3p": 4, "N 2p": 3, "O 2p": 3, "Cl 3p": 1, "the rest": 8}}, "structure": {"cell": {"a": 6.572, "b": 9.551, "c": 11.087, "alpha": 78.38, "beta": 81.93, "gamma": 73.28}, "sites": [["C", "2i", -0.0197, 0.2715, 0.3101], ["C", "2i", 0.0229, 0.8058, 0.1583], ["C", "2i", 0.0522, 0.1037, 0.7516], ["C", "2i", 0.085, 0.2982, 0.8483], ["C", "2i", 0.0777, 0.2612, 0.1779], ["C", "2i", 0.1001, 0.3441, 0.3766], ["C", "2i", 0.2166, 0.8207, 0.0732], ["C", "2i", 0.229, 0.1157, 0.6705], ["C", "2i", 0.2602, 0.3146, 0.766], ["C", "2i", 0.3151, 0.1811, 0.1741], ["C", "2i", 0.3316, 0.2229, 0.6774], ["C", "2i", 0.3366, 0.2631, 0.3724], ["C", "2i", 0.4372, 0.2509, 0.2408], ["H", "2i", 0.0154, 0.8397, 0.6376], ["H", "2i", 0.0319, 0.9757, 0.2568], ["H", "2i", -0.005, 0.2042, 0.133], ["H", "2i", 0.0351, 0.3431, 0.473], ["H", "2i", 0.0286, 0.3695, 0.9175], ["H", "2i", 0.0562, 0.3732, 0.124], ["H", "2i", 0.0826, 0.4602, 0.3334], ["H", "2i", 0.1874, 0.6662, 0.6895], ["H", "2i", 0.1892, 0.9305, 0.0149], ["H", "2i", 0.2646, 0.737, 0.0134], ["H", "2i", 0.2843, 0.0434, 0.602], ["H", "2i", 0.3503, 0.8082, 0.1268], ["H", "2i", 0.3409, 0.3975, 0.7704], ["H", "2i", 0.3377, 0.066, 0.2218], ["H", "2i", 0.3561, 0.1477, 0.418], ["H", "2i", 0.3859, 0.1775, 0.0791], ["H", "2i", 0.3952, 0.8109, 0.7574], ["H", "2i", 0.4043, 0.4432, 0.4293], ["O", "2i", 0.3284, 0.9015, 0.4494], ["O", "2i", 0.3534, 0.6559, 0.3943], ["N", "2i", 0.4537, 0.3303, 0.437], ["S", "2i", 0.453, 0.7545, 0.4323], ["Cl", "2i", 0.4444, 0.4335, 0.1547]], "relaxed_in": "r²SCAN+rVV10", "starting_structure": "a measured one from the Crystallography Open Database"}, "ground_state": {"method": "r²SCAN+rVV10", "program": "our DFT code", "energy_above_hull_meV_per_atom": 173, "magnetic_order": "none"}, "notes_on_the_results": {"notes": ["The remaining notes are on the crystal's structure and ground state.", "Its volume ends 8% smaller than in the measured structure from which it began. The calculation leaves out thermal and zero-point expansion."]}, "run_times": {"this_property": ["Our DFT code, r²SCAN+rVV10 single point with density of states (72 atoms, 36 k-points, 270-point k-mesh for the density of states): 95 s on 16 vCPUs (AMD EPYC)."]}}